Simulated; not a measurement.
{"material": "amorphous Si₀.₈Hf₀.₂O₂ on Ge₇Sn", "family": "amorphous insulators on silicon, germanium and other cubic channels", "design": {"channel": "Ge7Sn", "host": "Si", "guest": "Hf", "share": 0.2, "nitrogen": 0}, "what": "one periodic stack of amorphous Si₀.₈Hf₀.₂O₂ and Ge₇Sn(001), with two interfaces", "formula": "Hf10Sn12Ge76O116Si40", "method": "A stack is periodic, with two abrupt interfaces on Ge₇Sn(001), and has no native oxide, interlayer, hydrogen or fixed charge. The insulator has just enough extra anions to take the electrons of the faces' cut bonds. The channel is an unstrained, ordered cell of eight atoms, and not a random alloy. The insulator was melted and quenched between the faces by the learned potential PET-MAD, with every mass set to 25 u, under restraints that keep the channel whole, its back bonds free of anions, the anions apart and the film unpolarised. Then r²SCAN relaxed it for up to about eight steps at one k-point, with the channel's inner planes held, and lined up the two sides by the potentials at their atoms. The insulator's edges are medians over 6 cells of the glass alone, which PET-MAD quenched and r²SCAN relaxed. They are from PBE0 with 1/ε∞ of exact exchange, in one snapshot of PET-MAD's zero-point and 300 K vibrations. The channel's edges are HSE06's at r²SCAN's lattice, with the valence edge raised as spin–orbit coupling raises r²SCAN's. The code is our DFT code, but for the channel's lattice and spin–orbit shift and the glass's ε∞, which are VASP's.", "check_against_measurements": {"summary": "This method failed its check, against internal photoemission from one group on 12 channels and photoemission from seven groups on silicon. Between channels, a change in the insulator's conduction edge over the channel's valence edge was 0.68 eV off (root mean square), where 0.5 was allowed and predicting no change gives 0.70. A change of insulator was 0.69 eV off for electrons, against 0.64, and 0.87 for holes, against 0.92. Without silica, both were about twice as far off as predicting no change. Against internal photoemission, the conduction edges of insulators other than silica lay 0.5 eV too low on silicon, on average, and 0.5 eV too high on germanium. Barriers for holes were 0.7 eV too high on average, and Al₂O₃'s and HfO₂'s on silicon 0.9 to 2.3 eV too high. Nine of the alloy channels weren't compared, SiGe among them. The channel's gap, which the barrier for electrons subtracts, is unchecked, as are the density, the permittivity and the bonds.", "properties": {}}, "caveats": ["The potential feels no long-range field, and it sets where the ions near the interface end up, and so the interface's dipole. Melting eight pairs again in r²SCAN moved their mean barriers by up to 0.7 eV, and the standard errors leave that out.", "A stack has a gap if r²SCAN gives it over 0.3 eV at its one k-point. The others are averaged in, and the mean is unsound if they are the majority.", "By our own rule, a cell is partly crystallised if its cations' strongest Bragg peak is over half a perfect crystal's. Glassy ones have 0.15 to 0.4 of it, and some lie between.", "The hybrid's gaps of these glasses can miss those of real films by about 2 eV either way. Silica's is 9.9 eV against a measured 8.9 (Afanas'ev and Stesmans, 2000)."], "caution": "Some of these results are doubtful; see the notes after them.", "this_stack": {"electron_barrier_ev": 5.271, "hole_barrier_ev": 3.667, "r2scan_gap_at_one_k_point_ev": 0.367}, "mean_of_all_stacks": {"electron_barrier_ev": 4.623, "hole_barrier_ev": 4.314, "percent_with_a_gap": 90.0}, "partly_crystallised": false, "strongest_bragg_peak_of_the_cations": 0.185, "mean_atom_of_the_channel_faces": {"bonds_to_insulator_anions": 1.938, "bonds_to_insulator_cations": 0.0, "bonds_along_the_face": 0.0, "share_with_under_four_bonds": 0.062}, "largest_force_left_ev_angstrom": 0.104, "quench_ps": 13.8, "structure_from_learned_potential": {"lattice_angstrom": [[11.592, 0.0, 0.0], [0.0, 11.592, 0.0], [0.0, 0.0, 33.939]], "sites_fractional": [["Ge", 0.0551, 0.0245, 0.4306], ["Ge", 0.2404, 0.2504, 0.4288], ["Ge", 0.9711, 0.4699, 0.4264], ["Ge", 0.2633, 0.7569, 0.426], ["Ge", 0.4717, 0.9542, 0.4385], ["Ge", 0.7567, 0.2668, 0.424], ["Ge", 0.5034, 0.4616, 0.4341], ["Ge", 0.7573, 0.8013, 0.4282], ["Ge", 0.1128, 0.362, 0.3837], ["Sn", 0.3909, 0.1235, 0.391], ["Ge", 0.1356, 0.8767, 0.3845], ["Sn", 0.3823, 0.6041, 0.3878], ["Ge", 0.6283, 0.3841, 0.3806], ["Sn", 0.8642, 0.0834, 0.396], ["Ge", 0.6042, 0.869, 0.3851], ["Sn", 0.8644, 0.6375, 0.3883], ["Ge", 0.9864, 0.2342, 0.3435], ["Ge", 0.2552, 0.0027, 0.3427], ["Ge", 0.0053, 0.7554, 0.3432], ["Ge", 0.2387, 0.4915, 0.3429], ["Ge", 0.5077, 0.252, 0.3418], ["Ge", 0.7335, 0.9906, 0.3423], ["Ge", 0.4945, 0.7443, 0.3412], ["Ge", 0.7516, 0.5049, 0.34], ["Ge", 0.125, 0.125, 0.3003], ["Ge", 0.375, 0.375, 0.3003], ["Ge", 0.125, 0.625, 0.3003], ["Ge", 0.375, 0.875, 0.3003], ["Ge", 0.625, 0.125, 0.3003], ["Ge", 0.875, 0.375, 0.3003], ["Ge", 0.625, 0.625, 0.3003], ["Ge", 0.875, 0.875, 0.3003], ["Ge", 0.0041, 0.9959, 0.259], ["Ge", 0.2459, 0.2541, 0.259], ["Ge", 0.0041, 0.4959, 0.259], ["Ge", 0.2459, 0.7541, 0.259], ["Ge", 0.5041, 0.9959, 0.259], ["Ge", 0.7459, 0.2541, 0.259], ["Ge", 0.5041, 0.4959, 0.259], ["Ge", 0.7459, 0.7541, 0.259], ["Ge", 0.125, 0.375, 0.2149], ["Sn", 0.375, 0.125, 0.2149], ["Ge", 0.125, 0.875, 0.2149], ["Sn", 0.375, 0.625, 0.2149], ["Ge", 0.625, 0.375, 0.2149], ["Sn", 0.875, 0.125, 0.2149], ["Ge", 0.625, 0.875, 0.2149], ["Sn", 0.875, 0.625, 0.2149], ["Ge", 0.0041, 0.2541, 0.1708], ["Ge", 0.2459, 0.9959, 0.1708], ["Ge", 0.0041, 0.7541, 0.1708], ["Ge", 0.2459, 0.4959, 0.1708], ["Ge", 0.5041, 0.2541, 0.1708], ["Ge", 0.7459, 0.9959, 0.1708], ["Ge", 0.5041, 0.7541, 0.1708], ["Ge", 0.7459, 0.4959, 0.1708], ["Ge", 0.125, 0.125, 0.1295], ["Ge", 0.375, 0.375, 0.1295], ["Ge", 0.125, 0.625, 0.1295], ["Ge", 0.375, 0.875, 0.1295], ["Ge", 0.625, 0.125, 0.1295], ["Ge", 0.875, 0.375, 0.1295], ["Ge", 0.625, 0.625, 0.1295], ["Ge", 0.875, 0.875, 0.1295], ["Ge", 0.0107, 0.9903, 0.0913], ["Ge", 0.2529, 0.2466, 0.0881], ["Ge", 0.0047, 0.4939, 0.086], ["Ge", 0.2496, 0.7512, 0.0868], ["Ge", 0.51, 0.9951, 0.0887], ["Ge", 0.7481, 0.2542, 0.0892], ["Ge", 0.5078, 0.5025, 0.0846], ["Ge", 0.7515, 0.7472, 0.088], ["Ge", 0.1253, 0.3623, 0.0453], ["Sn", 0.3902, 0.1235, 0.0429], ["Ge", 0.1236, 0.8726, 0.0457], ["Sn", 0.3786, 0.6363, 0.0379], ["Ge", 0.6541, 0.386, 0.0435], ["Sn", 0.8862, 0.1244, 0.0503], ["Ge", 0.638, 0.8788, 0.0474], ["Sn", 0.8775, 0.6225, 0.0396], ["Ge", 0.0297, 0.2142, 0.0], ["Ge", 0.234, 0.0075, 0.0053], ["Ge", 0.9921, 0.7727, 0.9979], ["Ge", 0.2692, 0.4629, 0.0055], ["Ge", 0.5106, 0.2831, 0.0054], ["Ge", 0.7889, 0.9717, 0.0068], ["Ge", 0.5255, 0.7721, 1.0], ["Ge", 0.7992, 0.4629, 0.9903], ["O", 0.0605, 0.9206, 0.6205], ["O", 0.4896, 0.5891, 0.9364], ["O", 0.5921, 0.6195, 0.5261], ["O", 0.4567, 0.2171, 0.699], ["O", 0.0173, 0.3158, 0.6707], ["O", 0.2182, 0.442, 0.9579], ["Hf", 0.7286, 0.5454, 0.7296], ["Si", 0.0654, 0.4532, 0.7804], ["Si", 0.9273, 0.9269, 0.8801], ["Hf", 0.5867, 0.4602, 0.6488], ["O", 0.8717, 0.6719, 0.6451], ["O", 0.6873, 0.7773, 0.6667], ["O", 0.9283, 0.7497, 0.5753], ["Si", 0.5938, 0.8762, 0.6769], ["Si", 0.7423, 0.7314, 0.8646], ["O", 0.975, 0.9569, 0.8368], ["Hf", 0.9679, 0.3337, 0.9105], ["O", 0.7045, 0.8017, 0.5732], ["O", 0.0906, 0.2119, 0.7356], ["Si", 0.2589, 0.6338, 0.7731], ["Si", 0.366, 0.644, 0.6152], ["O", 0.1123, 0.4165, 0.5784], ["Si", 0.1548, 0.2122, 0.7781], ["O", 0.2579, 0.9661, 0.7318], ["Si", 0.8251, 0.7619, 0.6786], ["O", 0.5478, 0.2023, 0.8857], ["O", 0.6981, 0.4868, 0.9464], ["Si", 0.9792, 0.3882, 0.5784], ["O", 0.4501, 0.8497, 0.8041], ["O", 0.2763, 0.9306, 0.9631], ["O", 0.1168, 0.8294, 0.6923], ["O", 0.4646, 0.1329, 0.6246], ["O", 0.5638, 0.991, 0.8505], ["Hf", 0.6562, 0.3566, 0.9001], ["O", 0.5581, 0.5142, 0.7048], ["Si", 0.4884, 0.2404, 0.6537], ["Si", 0.2551, 0.3857, 0.9158], ["O", 0.5248, 0.1864, 0.81], ["O", 0.4704, 0.9861, 0.5655], ["O", 0.9065, 0.4759, 0.8885], ["O", 0.2459, 0.7632, 0.7514], ["O", 0.3391, 0.271, 0.9174], ["Si", 0.4562, 0.2002, 0.9235], ["O", 0.2576, 0.6592, 0.8185], ["Si", 0.6753, 0.62, 0.4887], ["O", 0.6172, 0.5564, 0.451], ["Si", 0.0809, 0.7433, 0.9101], ["O", 0.7512, 0.067, 0.9674], ["O", 0.0805, 0.6368, 0.5325], ["O", 0.438, 0.0743, 0.9406], ["O", 0.5403, 0.4609, 0.8798], ["O", 0.1959, 0.6904, 0.4664], ["Si", 0.6258, 0.0274, 0.7445], ["Si", 0.5903, 0.1262, 0.845], ["O", 0.8748, 0.0375, 0.9026], ["O", 0.6018, 0.1397, 0.5299], ["O", 0.794, 0.5487, 0.4991], ["O", 0.8223, 0.8365, 0.8782], ["O", 0.3808, 0.9057, 0.8927], ["O", 0.4202, 0.7255, 0.5798], ["Si", 0.3667, 0.2662, 0.51], ["Si", 0.5797, 0.8891, 0.8181], ["O", 0.4213, 0.358, 0.6376], ["O", 0.7342, 0.3496, 0.8501], ["O", 0.2809, 0.3089, 0.4749], ["O", 0.3827, 0.1261, 0.5095], ["O", 0.8457, 0.9547, 0.603], ["O", 0.1582, 0.7294, 0.5973], ["O", 0.4963, 0.32, 0.5005], ["O", 0.3825, 0.599, 0.7534], ["O", 0.4032, 0.39, 0.0037], ["Si", 0.4443, 0.9987, 0.6129], ["Si", 0.8331, 0.8535, 0.57], ["O", 0.3208, 0.4854, 0.8919], ["O", 0.4942, 0.8628, 0.96], ["Si", 0.9924, 0.2929, 0.7163], ["O", 0.8607, 0.3697, 0.456], ["O", 0.7342, 0.3853, 0.7484], ["O", 0.6091, 0.5866, 0.7691], ["O", 0.7592, 0.492, 0.6706], ["O", 0.8174, 0.6343, 0.842], ["O", 0.661, 0.9772, 0.702], ["O", 0.2149, 0.7369, 0.9015], ["O", 0.1324, 0.3457, 0.899], ["O", 0.9334, 0.242, 0.863], ["O", 0.5431, 0.2755, 0.9524], ["Si", 0.9427, 0.9666, 0.6379], ["Hf", 0.4497, 0.2249, 0.7575], ["O", 0.317, 0.7146, 0.6519], ["Si", 0.9365, 0.5705, 0.855], ["O", 0.5252, 0.9654, 0.4871], ["Si", 0.0341, 0.2186, 0.6355], ["O", 0.6954, 0.5536, 0.6055], ["O", 0.6191, 0.2924, 0.6501], ["O", 0.4848, 0.0365, 0.7482], ["O", 0.8469, 0.2377, 0.7919], ["Hf", 0.3095, 0.7864, 0.8558], ["O", 0.9296, 0.3911, 0.5333], ["O", 0.6425, 0.6829, 0.9819], ["O", 0.1118, 0.1043, 0.804], ["O", 0.2915, 0.2059, 0.7721], ["O", 0.7109, 0.7495, 0.4747], ["O", 0.4953, 0.8267, 0.7063], ["O", 0.0336, 0.5322, 0.4679], ["O", 0.2024, 0.9034, 0.829], ["O", 0.4701, 0.3928, 0.7637], ["Si", 0.9819, 0.8821, 0.5037], ["Si", 0.0655, 0.7444, 0.5637], ["O", 0.031, 0.8739, 0.9061], ["O", 0.5421, 0.9214, 0.6358], ["O", 0.9161, 0.3909, 0.9696], ["O", 0.7174, 0.3398, 0.5174], ["O", 0.991, 0.5154, 0.8151], ["O", 0.498, 0.5943, 0.627], ["O", 0.9714, 0.0998, 0.6507], ["O", 0.6454, 0.7798, 0.8356], ["O", 0.8227, 0.6895, 0.7198], ["Si", 0.818, 0.5516, 0.6304], ["O", 0.1703, 0.2293, 0.6256], ["Si", 0.6266, 0.6136, 0.9408], ["O", 0.3271, 0.3086, 0.5521], ["O", 0.6856, 0.6758, 0.904], ["O", 0.6703, 0.1606, 0.7482], ["Si", 0.8164, 0.2405, 0.8379], ["O", 0.7295, 0.1318, 0.8455], ["O", 0.3552, 0.86, 0.4486], ["O", 0.6565, 0.941, 0.781], ["O", 0.9086, 0.4803, 0.6054], ["O", 0.1239, 0.3373, 0.7982], ["O", 0.1588, 0.5426, 0.7616], ["O", 0.7818, 0.2471, 0.9223], ["Si", 0.0924, 0.9667, 0.8103], ["Si", 0.839, 0.1257, 0.9361], ["Si", 0.3952, 0.9384, 0.9371], ["O", 0.8599, 0.9039, 0.5258], ["Si", 0.4936, 0.0495, 0.5243], ["O", 0.3187, 0.9571, 0.6251], ["O", 0.6575, 0.2112, 0.4587], ["O", 0.8321, 0.9316, 0.4313], ["Si", 0.7766, 0.2543, 0.7511], ["Hf", 0.3963, 0.8824, 0.7481], ["O", 0.8897, 0.8854, 0.6743], ["O", 0.9855, 0.4133, 0.7426], ["Si", 0.1564, 0.8686, 0.7345], ["Si", 0.4974, 0.5217, 0.7505], ["O", 0.9813, 0.7623, 0.4761], ["O", 0.0505, 0.7052, 0.9559], ["Si", 0.4419, 0.5558, 0.8911], ["O", 0.0174, 0.6634, 0.8771], ["O", 0.0186, 0.9936, 0.479], ["O", 0.8686, 0.2275, 0.7173], ["O", 0.0837, 0.8593, 0.5357], ["Si", 0.619, 0.2522, 0.5028], ["O", 0.9664, 0.1792, 0.9514], ["O", 0.1479, 0.138, 0.4434], ["O", 0.1521, 0.1277, 0.9895], ["O", 0.2978, 0.5298, 0.6033], ["Hf", 0.2012, 0.8404, 0.64], ["Si", 0.0728, 0.6564, 0.4859], ["O", 0.958, 0.2614, 0.5975], ["Hf", 0.2605, 0.3643, 0.6012], ["O", 0.438, 0.6707, 0.8669], ["Si", 0.8274, 0.4146, 0.5035], ["Hf", 0.5862, 0.683, 0.5795], ["O", 0.0629, 0.9042, 0.7675], ["O", 0.8882, 0.878, 0.9824]]}, "structure_after_r2scan": {"lattice_angstrom": [[11.592, 0.0, 0.0], [0.0, 11.592, 0.0], [0.0, 0.0, 33.939]], "sites_fractional": [["Ge", 0.0468, 0.0235, 0.4306], ["Ge", 0.233, 0.2523, 0.4277], ["Ge", 0.9679, 0.4756, 0.4257], ["Ge", 0.2601, 0.7625, 0.4278], ["Ge", 0.4722, 0.9604, 0.437], ["Ge", 0.7482, 0.279, 0.4234], ["Ge", 0.4951, 0.472, 0.4404], ["Ge", 0.7595, 0.8035, 0.4268], ["Ge", 0.1078, 0.3659, 0.3832], ["Sn", 0.3876, 0.129, 0.3909], ["Ge", 0.131, 0.8778, 0.3834], ["Sn", 0.3801, 0.6088, 0.387], ["Ge", 0.6121, 0.3952, 0.3806], ["Sn", 0.8601, 0.0947, 0.3942], ["Ge", 0.6043, 0.8714, 0.3852], ["Sn", 0.861, 0.6381, 0.3873], ["Ge", 0.9872, 0.2347, 0.3431], ["Ge", 0.2551, 0.0024, 0.3429], ["Ge", 0.0046, 0.7543, 0.3426], ["Ge", 0.2385, 0.4929, 0.3427], ["Ge", 0.5076, 0.2529, 0.3412], ["Ge", 0.7326, 0.9918, 0.3421], ["Ge", 0.4946, 0.7463, 0.3413], ["Ge", 0.7481, 0.5019, 0.3402], ["Ge", 0.125, 0.125, 0.3003], ["Ge", 0.375, 0.375, 0.3003], ["Ge", 0.125, 0.625, 0.3003], ["Ge", 0.375, 0.875, 0.3003], ["Ge", 0.625, 0.125, 0.3003], ["Ge", 0.875, 0.375, 0.3003], ["Ge", 0.625, 0.625, 0.3003], ["Ge", 0.875, 0.875, 0.3003], ["Ge", 0.0041, 0.9959, 0.259], ["Ge", 0.2459, 0.2541, 0.259], ["Ge", 0.0041, 0.4959, 0.259], ["Ge", 0.2459, 0.7541, 0.259], ["Ge", 0.5041, 0.9959, 0.259], ["Ge", 0.7459, 0.2541, 0.259], ["Ge", 0.5041, 0.4959, 0.259], ["Ge", 0.7459, 0.7541, 0.259], ["Ge", 0.125, 0.375, 0.2149], ["Sn", 0.375, 0.125, 0.2149], ["Ge", 0.125, 0.875, 0.2149], ["Sn", 0.375, 0.625, 0.2149], ["Ge", 0.625, 0.375, 0.2149], ["Sn", 0.875, 0.125, 0.2149], ["Ge", 0.625, 0.875, 0.2149], ["Sn", 0.875, 0.625, 0.2149], ["Ge", 0.0041, 0.2541, 0.1708], ["Ge", 0.2459, 0.9959, 0.1708], ["Ge", 0.0041, 0.7541, 0.1708], ["Ge", 0.2459, 0.4959, 0.1708], ["Ge", 0.5041, 0.2541, 0.1708], ["Ge", 0.7459, 0.9959, 0.1708], ["Ge", 0.5041, 0.7541, 0.1708], ["Ge", 0.7459, 0.4959, 0.1708], ["Ge", 0.125, 0.125, 0.1295], ["Ge", 0.375, 0.375, 0.1295], ["Ge", 0.125, 0.625, 0.1295], ["Ge", 0.375, 0.875, 0.1295], ["Ge", 0.625, 0.125, 0.1295], ["Ge", 0.875, 0.375, 0.1295], ["Ge", 0.625, 0.625, 0.1295], ["Ge", 0.875, 0.875, 0.1295], ["Ge", 0.01, 0.9901, 0.0916], ["Ge", 0.251, 0.2464, 0.0881], ["Ge", 0.0021, 0.4939, 0.0864], ["Ge", 0.248, 0.7522, 0.0869], ["Ge", 0.5087, 0.9961, 0.0892], ["Ge", 0.7474, 0.2546, 0.0892], ["Ge", 0.5075, 0.504, 0.0837], ["Ge", 0.751, 0.747, 0.0879], ["Ge", 0.1206, 0.3613, 0.0457], ["Sn", 0.3853, 0.1196, 0.0424], ["Ge", 0.1206, 0.872, 0.0455], ["Sn", 0.3751, 0.6387, 0.0365], ["Ge", 0.6492, 0.3817, 0.0425], ["Sn", 0.8836, 0.122, 0.0507], ["Ge", 0.6349, 0.8786, 0.0481], ["Sn", 0.8758, 0.6229, 0.0386], ["Ge", 0.0276, 0.2091, 0.0013], ["Ge", 0.2297, 0.0049, 0.0048], ["Ge", 0.987, 0.7751, 0.9976], ["Ge", 0.2647, 0.4618, 0.0068], ["Ge", 0.5019, 0.2809, 0.0059], ["Ge", 0.7837, 0.9735, 0.0073], ["Ge", 0.5227, 0.7756, 0.0001], ["Ge", 0.7869, 0.4684, 0.9906], ["O", 0.0466, 0.9249, 0.6181], ["O", 0.4803, 0.5995, 0.9371], ["O", 0.5855, 0.6257, 0.5237], ["O", 0.4458, 0.2227, 0.6984], ["O", 0.0057, 0.3199, 0.6702], ["O", 0.2073, 0.4229, 0.9613], ["Hf", 0.7156, 0.5515, 0.7275], ["Si", 0.0548, 0.4606, 0.7793], ["Si", 0.9172, 0.9345, 0.8807], ["Hf", 0.5735, 0.4653, 0.6467], ["O", 0.8555, 0.6792, 0.6428], ["O", 0.6717, 0.786, 0.665], ["O", 0.9095, 0.7521, 0.573], ["Si", 0.5783, 0.8849, 0.6753], ["Si", 0.7328, 0.7396, 0.8643], ["O", 0.9653, 0.9639, 0.8374], ["Hf", 0.9567, 0.3435, 0.9106], ["O", 0.6887, 0.8107, 0.5701], ["O", 0.0811, 0.218, 0.7355], ["Si", 0.247, 0.6423, 0.7712], ["Si", 0.3538, 0.6482, 0.6131], ["O", 0.1016, 0.4215, 0.5777], ["Si", 0.1447, 0.2196, 0.7781], ["O", 0.2458, 0.976, 0.7323], ["Si", 0.8096, 0.769, 0.6764], ["O", 0.5371, 0.2042, 0.8857], ["O", 0.6858, 0.491, 0.9466], ["Si", 0.9687, 0.394, 0.5776], ["O", 0.4388, 0.8538, 0.8034], ["O", 0.2709, 0.9257, 0.9629], ["O", 0.105, 0.8421, 0.6915], ["O", 0.4445, 0.1385, 0.6238], ["O", 0.5505, 0.9995, 0.8479], ["Hf", 0.6424, 0.359, 0.9016], ["O", 0.5452, 0.5202, 0.7026], ["Si", 0.4731, 0.2455, 0.6527], ["Si", 0.2433, 0.3853, 0.9167], ["O", 0.5163, 0.1996, 0.8096], ["O", 0.4602, 0.9937, 0.5637], ["O", 0.9006, 0.4851, 0.8872], ["O", 0.2318, 0.7718, 0.7501], ["O", 0.3287, 0.272, 0.9157], ["Si", 0.4446, 0.2009, 0.9229], ["O", 0.2477, 0.6668, 0.8167], ["Si", 0.6744, 0.6279, 0.4878], ["O", 0.6213, 0.5598, 0.4499], ["Si", 0.0715, 0.7506, 0.9092], ["O", 0.7455, 0.0708, 0.9686], ["O", 0.0663, 0.6373, 0.5322], ["O", 0.4252, 0.0761, 0.9406], ["O", 0.5238, 0.4614, 0.8824], ["O", 0.1955, 0.7015, 0.4696], ["Si", 0.6137, 0.034, 0.7436], ["Si", 0.5796, 0.1343, 0.8439], ["O", 0.8674, 0.0459, 0.9034], ["O", 0.5959, 0.1462, 0.5293], ["O", 0.7935, 0.5583, 0.4992], ["O", 0.8108, 0.8451, 0.8791], ["O", 0.3794, 0.9041, 0.8926], ["O", 0.4074, 0.7285, 0.5771], ["Si", 0.3587, 0.2699, 0.509], ["Si", 0.5686, 0.895, 0.8167], ["O", 0.4048, 0.3628, 0.6372], ["O", 0.722, 0.3568, 0.8521], ["O", 0.2741, 0.3126, 0.4734], ["O", 0.3788, 0.1308, 0.5063], ["O", 0.833, 0.9607, 0.6003], ["O", 0.1356, 0.7265, 0.5989], ["O", 0.4886, 0.3254, 0.5008], ["O", 0.37, 0.6092, 0.7507], ["O", 0.4015, 0.3938, 0.0063], ["Si", 0.4287, 0.0045, 0.6109], ["Si", 0.8186, 0.8596, 0.5675], ["O", 0.3063, 0.4936, 0.8968], ["O", 0.4916, 0.8695, 0.961], ["Si", 0.9822, 0.2978, 0.716], ["O", 0.8535, 0.3792, 0.4553], ["O", 0.7208, 0.3909, 0.7462], ["O", 0.5962, 0.5941, 0.7666], ["O", 0.7457, 0.4981, 0.6683], ["O", 0.8086, 0.6446, 0.8411], ["O", 0.6449, 0.9864, 0.7004], ["O", 0.2055, 0.7446, 0.9004], ["O", 0.1211, 0.351, 0.8986], ["O", 0.9203, 0.2496, 0.8639], ["O", 0.5301, 0.2754, 0.9527], ["Si", 0.9292, 0.9723, 0.6356], ["Hf", 0.4389, 0.2336, 0.757], ["O", 0.305, 0.7206, 0.6495], ["Si", 0.9277, 0.5801, 0.8536], ["O", 0.525, 0.9721, 0.4858], ["Si", 0.0216, 0.2239, 0.6346], ["O", 0.6827, 0.5592, 0.6029], ["O", 0.6034, 0.2972, 0.6475], ["O", 0.473, 0.0442, 0.7487], ["O", 0.8334, 0.2509, 0.7923], ["Hf", 0.3011, 0.7913, 0.8548], ["O", 0.9231, 0.3938, 0.5318], ["O", 0.6388, 0.6877, 0.9813], ["O", 0.1028, 0.1119, 0.8045], ["O", 0.2815, 0.2141, 0.7722], ["O", 0.7082, 0.7571, 0.4733], ["O", 0.4793, 0.8368, 0.7048], ["O", 0.0399, 0.5379, 0.4651], ["O", 0.192, 0.9103, 0.8294], ["O", 0.4552, 0.402, 0.7617], ["Si", 0.9753, 0.8837, 0.5032], ["Si", 0.0481, 0.7435, 0.5639], ["O", 0.0205, 0.881, 0.9069], ["O", 0.5266, 0.9288, 0.6341], ["O", 0.9047, 0.4039, 0.9686], ["O", 0.7078, 0.3514, 0.5163], ["O", 0.9806, 0.5257, 0.8134], ["O", 0.4858, 0.5998, 0.6251], ["O", 0.9583, 0.1047, 0.6489], ["O", 0.6347, 0.7883, 0.8357], ["O", 0.8079, 0.6965, 0.7175], ["Si", 0.8043, 0.5579, 0.6282], ["O", 0.1577, 0.234, 0.6246], ["Si", 0.6182, 0.6191, 0.9403], ["O", 0.3166, 0.3092, 0.551], ["O", 0.6762, 0.6795, 0.9031], ["O", 0.6608, 0.1656, 0.7481], ["Si", 0.8042, 0.249, 0.8384], ["O", 0.7189, 0.1386, 0.8453], ["O", 0.3537, 0.8687, 0.4464], ["O", 0.6448, 0.9439, 0.7791], ["O", 0.8966, 0.4882, 0.6033], ["O", 0.1127, 0.3453, 0.7977], ["O", 0.148, 0.5496, 0.7601], ["O", 0.7712, 0.2531, 0.9241], ["Si", 0.0822, 0.9743, 0.8106], ["Si", 0.8313, 0.1329, 0.9373], ["Si", 0.3898, 0.9383, 0.937], ["O", 0.8512, 0.9089, 0.5233], ["Si", 0.4883, 0.0553, 0.5227], ["O", 0.303, 0.9591, 0.6213], ["O", 0.6516, 0.2196, 0.4582], ["O", 0.8451, 0.9275, 0.4273], ["Si", 0.7657, 0.2612, 0.7509], ["Hf", 0.3838, 0.8912, 0.7476], ["O", 0.8751, 0.8918, 0.6719], ["O", 0.975, 0.4193, 0.7416], ["Si", 0.1437, 0.8792, 0.7341], ["Si", 0.484, 0.5301, 0.748], ["O", 0.9776, 0.7655, 0.4747], ["O", 0.042, 0.7086, 0.9548], ["Si", 0.4287, 0.56, 0.8928], ["O", 0.0085, 0.6739, 0.8754], ["O", 0.0196, 0.9954, 0.4797], ["O", 0.8593, 0.2313, 0.7179], ["O", 0.0723, 0.8581, 0.5363], ["Si", 0.6123, 0.2593, 0.5025], ["O", 0.9576, 0.188, 0.9531], ["O", 0.1474, 0.133, 0.4398], ["O", 0.148, 0.1245, 0.9879], ["O", 0.2866, 0.5339, 0.6011], ["Hf", 0.1861, 0.8441, 0.6386], ["Si", 0.0695, 0.6612, 0.4859], ["O", 0.9446, 0.2688, 0.5971], ["Hf", 0.2494, 0.3679, 0.6], ["O", 0.4251, 0.6706, 0.8663], ["Si", 0.8208, 0.4227, 0.503], ["Hf", 0.574, 0.6888, 0.5773], ["O", 0.0516, 0.9132, 0.7678], ["O", 0.881, 0.8787, 0.9829]]}, "definitions": "The barrier for holes is the channel's valence edge less the insulator's, and that for electrons is the insulator's conduction edge less the channel's. By our own rule, the glass's valence edge passes over one filled level for every 20 anions, which in oxides usually puts it 0.2 to 0.7 eV under the highest, and with nitrogen can put it further. Its conduction edge passes over up to as many empty levels that are spread over fewer than ten atoms.", "notes_on_the_results": {"caveats": ["The channel has next to no gap in this calculation, and any that the real one has would lower the barrier for electrons."]}, "run_times": ["r²SCAN and HSE06 on the channel's crystal in our DFT code (8 atoms): 55 s on 16 vCPUs (Intel Xeon).", "melt, quench and vibrations of the glass with PET-MAD, 6 runs (105 atoms): 878 to 936 s each on 4 vCPUs (Intel Xeon).", "r²SCAN relaxation of the glass in our DFT code, 6 runs (105 atoms): 92 to 231 s each on 16 vCPUs (AMD EPYC, Intel Xeon).", "levels of the glass in our DFT code, once with HSE06 and twice with dielectric-dependent PBE0, 6 runs (105 atoms): 227 to 608 s each on 16 vCPUs (AMD EPYC, Intel Xeon).", "melt and quench of the insulator on the channel with PET-MAD, 10 runs (254 atoms): 871 to 1,329 s each on 16 vCPUs (AMD EPYC, Intel Xeon).", "r²SCAN relaxation of the stack in our DFT code, 10 runs (254 atoms): 253 to 1,025 s each on 16 vCPUs (AMD EPYC, Intel Xeon)."]}